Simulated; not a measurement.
{"formula": "Mn5O8", "space_group": "C2/m", "property": "orbital make-up of the electronic states", "method": {"name": "r²SCAN+U (U = 1.7 eV on Mn), with Löwdin's projections of the states", "program": "our DFT code", "known_error": "In our tests on eleven compounds of Cr to Ni, VASP's U, which acts on other orbitals than our DFT code's, gave the d states 1 to 9 points more of the valence edge, in one made the lowest empty state another band's, and moved the d states' centre up by up to 0.4 eV and the anion's p down by up to 0.6 in the five where those were compared, while another choice of orbitals often changes a share by 10 to 60% of itself."}, "notes": ["Our DFT code projects the states on free atoms' orbitals, made orthogonal by Löwdin's method, and our own script averages over energy, so counts and shares are approximate.", "A shell's centre is the mean energy of the middle 80% of its filled states, over all its element's atoms, and its marks are the means around their 10% and 90% points. Its count includes its share of the bonds, so a formally empty shell has one too.", "What a shell has below the lowest energy that is counted, as in the 2s bands of N, O and F, is left out, so its count can be short.", "Energies are from the valence-band top, and states are counted down to −12 eV. A shell may have gaps between its marks, so its centre is a mean and needn't be a level. Weight in a distant band can pull a mark far out, and the centre too.", "The U lowers the filled states of the shell that it acts on and raises the empty ones, so these figures depend on its size.", "The shares of the highest filled and the lowest empty state are means over any states that are degenerate with them. Those within 0.3 eV can differ, since a flatter band nearby can outweigh that state.", "The rest of the states lies in shells that aren't named, such as most elements' outer s, or in no orbital, as between the atoms. Most metals' empty p shells aren't projected on, so their neighbours' counts and shares take in part of that weight.", "The remaining notes are on the crystal's structure and ground state.", "A crystal with this formula and space group has been made, but this one began from another, predicted structure, and needn't have the same arrangement of atoms.", "In our tests on oxides of divalent Mn or Ni, the gap in r²SCAN with a U was mostly too narrow, by up to 1.8 eV.", "r²SCAN+U can choose the wrong magnetic order, or give one to a crystal that really has none."], "caution": "The crystal's structure or ground state is in some doubt; see the notes after the results.", "values": {"filled_shells": {"Mn 3d": {"electrons_per_atom": 4.9, "centre_eV": -3.91, "lower_mark_eV": -6.5, "upper_mark_eV": -1.3}, "O 2p": {"electrons_per_atom": 5.0, "centre_eV": -3.82, "lower_mark_eV": -6.2, "upper_mark_eV": -1.6}}, "shares_within_0.3_eV_of_the_valence_band_top_percent": {"Mn 3d": 53, "O 2p": 44, "the rest": 3}, "shares_within_0.3_eV_of_the_conduction_band_bottom_percent": {"Mn 3d": 56, "O 2p": 36, "the rest": 8}, "shares_of_the_highest_filled_state_percent": {"Mn 3d": 53, "O 2p": 44, "the rest": 3}, "shares_of_the_lowest_empty_state_percent": {"Mn 3d": 54, "O 2p": 37, "the rest": 9}, "other_spins_edge_below_the_valence_band_top_eV": 0.14, "other_spins_edge_above_the_conduction_band_bottom_eV": 0.65, "top_and_bottom_have_opposite_spins": true}, "structure": {"cell": {"a": 10.325, "b": 5.673, "c": 7.032, "beta": 131.13}, "sites": [["Mn", "2a", 0, 0, 0], ["Mn", "4h", 0, 0.2517, 0.5], ["Mn", "4i", 0.2667, 0, 0.0037], ["O", "4i", 0.0203, 0, 0.7024], ["O", "4i", 0.4942, 0, 0.3103], ["O", "8j", 0.2126, 0.2346, 0.1388]], "relaxed_in": "r²SCAN+U (U = 1.7 eV on Mn)", "starting_structure": "a calculated one from the Alexandria database"}, "ground_state": {"method": "r²SCAN+U", "program": "our DFT code", "energy_above_hull_meV_per_atom": 61, "magnetic_order": "ferrimagnetic"}, "notes_on_the_results": {"notes": ["The remaining notes are on the crystal's structure and ground state.", "Another structure of this formula, a measured one (COD 1514100) in space group C2/m too but with its atoms arranged differently, lies 61 meV per atom below the crystal.", "The electrons with a U may settle in several states, and this is the lowest that a search found in this cell."]}, "run_times": {"this_property": ["Our DFT code, r²SCAN+U single point with density of states (13 atoms, 6×6×6 k-mesh, 12×12×12 k-mesh for the density of states, spin-polarised): 71 s on 16 vCPUs (AMD EPYC)."]}}